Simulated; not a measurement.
{"formula": "BaCo3V2O8(OH)2", "space_group": "R-3m", "property": "orbital make-up of the electronic states", "method": {"name": "r²SCAN+U (U = 2.3 eV on Co and 1 eV on V), with Löwdin's projections of the states", "program": "our DFT code", "known_error": "In our tests on eleven compounds of Cr to Ni, VASP's U, which acts on other orbitals than our DFT code's, gave the d states 1 to 9 points more of the valence edge, in one made the lowest empty state another band's, and moved the d states' centre up by up to 0.4 eV and the anion's p down by up to 0.6 in the five where those were compared, while another choice of orbitals often changes a share by 10 to 60% of itself."}, "notes": ["Our DFT code projects the states on free atoms' orbitals, made orthogonal by Löwdin's method, and our own script averages over energy, so counts and shares are approximate.", "A shell's centre is the mean energy of the middle 80% of its filled states, over all its element's atoms, and its marks are the means around their 10% and 90% points. Its count includes its share of the bonds, so a formally empty shell has one too.", "What a shell has below the lowest energy that is counted, as in the 2s bands of N, O and F, is left out, so its count can be short.", "Energies are from the valence-band top, and states are counted down to −12 eV, or −17 for Ba 5p. A shell may have gaps between its marks, so its centre is a mean and needn't be a level. Weight in a distant band can pull a mark far out, and the centre too.", "The U lowers the filled states of the shell that it acts on and raises the empty ones, so these figures depend on its size.", "The shares of the highest filled and the lowest empty state are means over any states that are degenerate with them. Those within 0.3 eV can differ, since a flatter band nearby can outweigh that state.", "The rest of the states lies in shells that aren't named, such as most elements' outer s, or in no orbital, as between the atoms. Most metals' empty p shells aren't projected on, so their neighbours' counts and shares take in part of that weight.", "The empty d shell of Ba is projected on for the shares, and not for the counts.", "The d shell of Ba is wide enough to take in part of the neighbours' states, so its weight in the filled states can be too high.", "These states are calculated without spin–orbit coupling, which would split Ba 5p.", "The remaining notes are on the crystal's structure and ground state.", "In our tests on oxides, the gap in r²SCAN with a U missed measured ones by 0.5 eV on average, and was about as often too wide as too narrow.", "r²SCAN+U can choose the wrong magnetic order, or give one to a crystal that really has none."], "caution": "The crystal's structure or ground state is in some doubt; see the notes after the results.", "structure": {"cell": {"a": 5.911, "c": 21.1}, "sites": [["Ba", "3a", 0, 0, 0], ["Co", "9d", 0.5, 0, 0.5], ["V", "6c", 0, 0, 0.4134], ["O", "6c", 0, 0, 0.2126], ["O", "6c", 0, 0, 0.3345], ["O", "18h", 0.162, 0.838, 0.5612], ["H", "6c", 0, 0, 0.2596]], "relaxed_in": "r²SCAN+U (U = 2.3 eV on Co and 1 eV on V)", "starting_structure": "a measured one from the Crystallography Open Database"}, "values": {"filled_shells": {"Ba 5p": {"electrons_per_atom": 5.9, "centre_eV": -11.47, "lower_mark_eV": -11.6, "upper_mark_eV": -11.2}, "Co 3d": {"electrons_per_atom": 7.2, "centre_eV": -2.47, "lower_mark_eV": -5.4, "upper_mark_eV": -0.3}, "V 3d": {"electrons_per_atom": 2.9, "centre_eV": -3.91, "lower_mark_eV": -5.1, "upper_mark_eV": -2.1}, "O 2p": {"electrons_per_atom": 5.0, "centre_eV": -3.27, "lower_mark_eV": -5.8, "upper_mark_eV": -1.2}, "H 1s": {"electrons_per_atom": 0.3, "centre_eV": -7.38, "lower_mark_eV": -8.0, "upper_mark_eV": -3.8}}, "shares_within_0.3_eV_of_the_valence_band_top_percent": {"Co 3d": 61, "O 2p": 35, "V 3d": 2, "the rest": 2}, "shares_within_0.3_eV_of_the_conduction_band_bottom_percent": {"V 3d": 64, "O 2p": 20, "Co 3d": 11, "Ba 5d": 1, "the rest": 5}, "shares_of_the_highest_filled_state_percent": {"O 2p": 51, "Co 3d": 45, "V 3d": 2, "the rest": 2}, "shares_of_the_lowest_empty_state_percent": {"V 3d": 65, "O 2p": 16, "Co 3d": 11, "the rest": 8}}, "ground_state": {"method": "r²SCAN+U", "program": "our DFT code", "energy_above_hull_meV_per_atom": 0, "magnetic_order": "antiferromagnetic"}, "notes_on_the_results": {"notes": ["The highest energy at which Ba 5p holds most of the states is −11.32 eV, and the next band begins 3.20 eV above that.", "The remaining notes are on the crystal's structure and ground state.", "The electrons with a U may settle in several states, and this is the lowest that a search found in this cell."]}, "run_times": {"this_property": ["Our DFT code, r²SCAN+U single point with density of states, 2 runs (36 atoms, 60 k-points, 480-point k-mesh for the density of states, spin-polarised): 12 to 13 min each on 16 vCPUs (AMD EPYC).", "Of these, the runs added for the analysis of the shells (methods run: r²SCAN+U) used 3.5 vCPU-hours.", "Of these, the runs added for the analysis of the band edges (methods run: r²SCAN+U) used 3.2 vCPU-hours.", "A calculation may also rest on runs that weren't added for it."]}}